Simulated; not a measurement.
{"formula": "Li3P", "space_group": "P6_3/mmc", "property": "point defect", "of": {"defect": "P vacancy"}, "method": {"name": "DD-RSH-CAM supercell at one k-point, with the atoms held where r²SCAN left them after a search in PBEsol, and corrected for its size", "program": "VASP 6.6.1, with our DFT code for the band gap and the permittivities, and pydefect 0.10.1 for the correction", "known_error": "Seven anion vacancies' levels were 0.2 eV from measured ones on average."}, "notes": ["Charges from +3 to +1 were calculated, in a supercell of 64 atoms whose images lie 10.5 Å apart. There, at one mean-value k-point, away from Γ, VASP relaxed six defect structures with PBEsol, and then, with r²SCAN, the best at each charge that the defect held. A relaxation stops, often at its first step in the second functional, once it is predicted to gain under 4 meV more in the first or 8 meV in the second, and that gain is counted. One that runs out of steps may have up to 50 meV left. The size correction (after Kumagai and Oba) uses a static permittivity of 10.9 to 11.0 by axis.", "A shallow level's depth isn't the hybrid's own, since the model takes its mass and permittivity from the study in r²SCAN."], "caution": "Some of these results are doubtful; see the notes after them.", "structure": {"cell": {"a": 4.229, "c": 7.557}, "sites": [["Li", "2b", 0, 0, 0.25], ["Li", "4f", "1/3", "2/3", 0.5843], ["P", "2c", "1/3", "2/3", 0.25]], "relaxed_in": "r²SCAN", "starting_structure": "a measured one from the Crystallography Open Database"}, "values": {"host_band_gap_eV": 1.68, "stable_charges": [2, 1, 0], "further_charges_may_be_stable": true, "transition_levels": [{"charges": "+2/+1", "above_valence_band_eV": 0.59, "below_conduction_band_eV": 1.1}, {"charges": "+1/0", "above_valence_band_eV": 1.65, "below_conduction_band_eV": 0.04, "kind": "shallow donor"}]}, "ground_state": {"method": "r²SCAN", "program": "our DFT code", "energy_above_hull_meV_per_atom": 0, "magnetic_order": "none"}, "notes_on_the_results": {"notes": ["VASP then ran DD-RSH-CAM on three of the defect's structures and on the perfect cell, with the atoms held. Those are the states that were stable in r²SCAN or might become so, and the hybrid hasn't tested any other charge. The valence-band top is the perfect cell's highest level, moved by r²SCAN's step from its k-point to the true top, and the gap of 1.7 eV is DD-RSH-CAM's by our DFT code. DD-RSH-CAM's share of exact exchange falls from 100% at short range to 16% at long range, which is the inverse of the crystal's electronic permittivity, and is half way between at 0.4 Å.", "As the Fermi level rises through the gap, the defect's charge goes from +2 to +1, then 0. (+2/+1) lies 0.59 eV above the valence-band top and 1.10 eV below the conduction-band bottom. (+1/0) is shallow: no supercell had that charge, and a hydrogen-like model with a calculated band mass of 0.32 free-electron masses binds it by roughly 0.036 eV. No negative state was found to be stable in the gap.", "Counting from the valence-band top, the study from r²SCAN's energies, in HSE06's gap of 1.3 eV, has (+2/+1) at 0.47 eV; (+1/0) shallow, about 0.036 eV from the conduction-band bottom by a hydrogen-like model. That puts (+2/+1) 0.83 eV below HSE06's conduction-band bottom.", "At a charge of +2, with one unpaired electron and 50% of the atoms' spin on five Li and two P, its 11 nearest Li (at first 2.44 to 2.74 Å away) move by up to 0.3 Å outwards. At a charge of +1, its 11 nearest Li (at first 2.44 to 2.74 Å away) move by up to 0.3 Å outwards and 0.1 Å inwards.", "No run was made at a charge of 0, so a deeper state there isn't ruled out. No run was made at a negative charge, since the search stops where PBEsol shows no level of the defect's own for more electrons, so such a state isn't ruled out.", "The remaining notes are on the crystal's structure and ground state.", "Learned potentials relaxed some other structures of this formula and put them higher, and DFT didn't calculate them, so one may still be lower.", "At its size, the gap in r²SCAN is typically 20 to 40% too narrow, by our tests, and can be under half the real one."]}, "run_times": {"this_property": ["Our DFT code, r²SCAN DFPT permittivity and Born charges with their ground state (8 atoms, 196 k-points, further k-points of its own for the field's response): 16 s on 4 vCPUs (AMD EPYC).", "Our DFT code, RPA@r²SCAN dielectric matrix at one q-point with its ground state (8 atoms, 4 k-points, 1,050 empty bands, 150 eV screening cutoff): 7 s on 16 vCPUs (Intel Xeon).", "Our DFT code, DD-RSH-CAM single point (8 atoms, 196 k-points): 19 s on 16 vCPUs (Intel Xeon).", "Our DFT code, DD-RSH-CAM's screened stand-in single point with band energies (8 atoms, 196 k-points, bands at 2 k-points): 14 s on 16 vCPUs (AMD EPYC).", "Our DFT code, r²SCAN single point (8 atoms, 108 k-points): 4 s on 4 vCPUs (Intel Xeon).", "Our DFT code, HSE06 single point with band energies (8 atoms, 196 k-points, bands at 2 k-points): 25 s on 16 vCPUs (Intel Xeon).", "Our DFT code, r²SCAN single point with band energies (8 atoms, 196 k-points, bands at 4 k-points): 6 s on 4 vCPUs (Intel Xeon).", "Our DFT code, r²SCAN DFPT Γ-point phonons, permittivity and Born charges with their ground state (8 atoms, 196 k-points, further k-points of its own for the field's response): 17 s on 16 vCPUs (Intel Xeon).", "pydefect, finite-size charge corrections, 12 runs: 3 to 4 s each on 4 vCPUs, summing to 43 s.", "Its runs, timed or not, include those on the perfect crystal, and the semilocal search for the defect's structures."]}}